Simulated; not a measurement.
{"formula": "Mo0.5Sn0.5O2", "space_group": "P4_2/mnm", "property": "random alloy", "of": {"alloy": "Mo1-xSnxO2", "x": 0.5}, "method": {"name": "r²SCAN+U (U = 2.7 eV on Mo) on a special quasirandom cell of 60 atoms, at 0 K and without the entropy of mixing; the gap is HSE06's without spin–orbit coupling, from that cell's highest filled level to its lowest empty one", "program": "The DFT code, and icet 4.0 for the arrangement", "known_error": "In our one test on a magnet of a 4d or 5d metal HSE06's gap was about 2 eV wider than the measured one, and in 44 magnetic insulators of 3d metals it missed by 0.7 eV on average."}, "notes": ["The gap is that of one small arrangement, whose outermost levels may lie on a few atoms, so it can differ in a larger cell.", "HSE06 can hold up the moments of an open d shell, and open a false gap in a compound that is really a metal, or make a real gap far too wide.", "r²SCAN+U can choose the wrong magnetic order for an end member, or give one to a crystal that really has none.", "The distances are means over each shared site's 6 nearest atoms.", "The formation energy is relative to Mo's fitted energy, grey Sn and O₂'s fitted energy."], "structure": {"cell": {"a": 4.712, "c": 3.205}, "sites": [[{"Mo": 0.5, "Sn": 0.5}, "2a", 0, 0, 0], ["O", "4f", 0.3045, 0.3045, 0]], "relaxed_in": "r²SCAN+U", "starting_structure": "one between the relaxed MoO2 and SnO2, both begun in the structure of MoO2, which is a calculated one from the Materials Project"}, "values": {"band_gap_eV": 1.08, "mixing_energy_meV_per_atom": 15.5, "interaction_parameter_eV_per_shared_site": 0.186, "formation_energy_eV_per_atom": -1.995, "net_spin_moment_μB_per_atom": 0.33, "mean_sizes_of_spin_moments_in_atomic_spheres_μB": {"Mo": 1.16}, "density_g_per_cm3": 6.5, "volume_Å3_per_atom": 11.86, "volume_above_vegards_law_percent": 0.3, "mean_nearest_neighbour_distances_Å": {"Mo–O": 2.04, "Sn–O": 2.06}}, "ground_state": {"method": "r²SCAN+U", "program": "dft", "energy_above_hull_meV_per_atom": 15}, "notes_on_the_results": {"notes": ["The cell's spins were started in the ferromagnetic order that was found for MoO2, with its ions' orbitals filled as in the end members. No other start was tried, so a lower state may exist, and a real alloy's spins may be disordered. The mixing energy is taken from each end member's own lowest state, which for SnO2 has no moments.", "The structure is the supercell's average, in MoO2's symmetry, and the atoms lie up to 0.06 Å from its sites. A learned potential took the relaxation's first steps, and DFT finished it.", "Another structure of this formula, one from Alexandria in space group C2/m, lies 8 meV per atom above the crystal."]}, "run_times": {"this_property": ["r²SCAN+U single point, 32 runs: from 3 s (6 atoms, 72 k-points, spin-polarised, light settings) to 52 s (24 atoms, 324 k-points, spin-polarised) on 4 vCPUs, summing to 6.0 min.", "r²SCAN+U single point, 4 runs (spin-polarised): from 5 s (6 atoms, 1,296 k-points) to 19 s (24 atoms, 324 k-points) on 16 vCPUs (AMD EPYC), summing to 38 s.", "r²SCAN+U search for the lowest filling of the orbitals, 3 runs (6 atoms, 54 k-points, spin-polarised, light settings): 5 s to 1.7 min each on 4 vCPUs (Intel Xeon), summing to 2.0 min.", "r²SCAN+U relaxation, 3 runs (6 atoms, spin-polarised): from 12 s (512 k-points, 3 steps) to 19 s (192 k-points, 5 steps) on 4 vCPUs, summing to 50 s.", "r²SCAN+U relaxation, 4 runs (spin-polarised): from 8 s (12 atoms, 175 k-points, 7 steps) to 18 s (24 atoms, 128 k-points, 7 steps) on 16 vCPUs (AMD EPYC), summing to 48 s.", "r²SCAN+U single point with band energies, 2 runs (6 atoms, 1,296 k-points, spin-polarised): 13 s (bands at 15 k-points) and 33 s (bands at 282 k-points) on 4 vCPUs.", "The learned potential PET-MAD, first guess at the structure, which DFT may not use (6 atoms): 12 s on 4 vCPUs (Intel Xeon).", "r²SCAN single point, 3 runs (6 atoms): from 7 s (504 k-points) to 9 s (175 k-points, spin-polarised) on 4 vCPUs (Intel Xeon), summing to 24 s.", "r²SCAN relaxation, 3 runs (6 atoms): from 5 s (72 k-points, 2 steps) to 10 s (175 k-points, 6 steps) on 4 vCPUs, summing to 21 s.", "r²SCAN single point with band energies, 2 runs (6 atoms, 504 k-points): 5 s (bands at 3 k-points) and 8 s (bands at 93 k-points) on 4 vCPUs.", "The learned potential PET-OMat, relaxations of the shaken end members, with the choice of their supercell (60 atoms): 23 s on 4 vCPUs (Intel Xeon).", "icet and the learned potential PET-OMat, search for a special quasirandom structure, and its relaxation to start DFT from (60 atoms): 23 s on 4 vCPUs (Intel Xeon).", "r²SCAN+U relaxation (60 atoms, 60 k-points, spin-polarised, 7 steps): 7.2 min on 16 vCPUs (AMD EPYC).", "r²SCAN+U single point (60 atoms, 144 k-points, spin-polarised): 11 min on 16 vCPUs (Intel Xeon).", "r²SCAN+U single point with band energies, 3 runs (60 atoms, 144 k-points, spin-polarised): from 8.8 min (bands at 124 k-points) to 12 min (bands at 90 k-points) on 16 vCPUs (AMD EPYC), summing to 30 min.", "HSE06 single point with band energies, 2 runs (60 atoms, 8 k-points, bands at 5 k-points, spin-polarised): 3.4 to 3.5 min each on 32 vCPUs (AMD EPYC).", "PBEsol+U single point, 2 runs (60 atoms, 8 k-points, spin-polarised): 21 to 28 s each on 16 vCPUs (AMD EPYC).", "PBEsol+U search for the lowest filling of the orbitals (60 atoms, 8 k-points, spin-polarised, light settings): 4.9 min on 16 vCPUs (AMD EPYC).", "Together these used 19 vCPU-hours.", "Its runs, timed or not, include those on its pure end members."]}}